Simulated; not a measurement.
{"formula": "MnFeAlSi", "space_group": "I-4m2", "property": "magnetic ground state among collinear orders", "method": {"name": "r²SCAN", "program": "dft", "known_error": "On metals of V to Ni other than oxides and halides in our tests, it told rightly whether a magnet has a net moment or is an antiferromagnet in 82 of 96, made strong magnets' net moments 14% too large on average, and gave moments to 13 of 22 that have no magnetic order. Its competing phases and elements may have used any of our builds. Put on one zero, their energies agreed within 0.13 meV per atom in nine of ten, but about one magnetic run in fifty ended in another state."}, "notes": ["The moments are spins alone, and a site's is that within a sphere whose radius is about 0.4 of its atom's shortest bond.", "r²SCAN puts the magnetic metals Cr, Fe and Co too low in energy beside many of their compounds, so one that has been made can seem unstable, most of all where that element is among its competing phases.", "Plain r²SCAN's moments in the antiferromagnetic metals that we tested were about right where the measured ones are large, but 1 to 2 μB too high where those are about 2 μB or less. Plain r²SCAN also gives moments, small or large, to many metals that have no magnetic order."], "caution": "Some of these results are doubtful; see the notes after them.", "structure": {"cell": {"a": 3.677, "c": 7.307}, "sites": [["Mn", "2a", 0, 0, 0], ["Fe", "2b", 0, 0, 0.5], ["Al", "2c", 0, 0.5, 0.25], ["Si", "2d", 0, 0.5, 0.75]], "relaxed_in": "r²SCAN", "starting_structure": "a calculated one from the Alexandria database"}, "values": {"magnetic_order": "antiferromagnetic", "kind_of_order_is_decided_in_this_method": true, "net_moment_μB_per_formula_unit": 0.0, "site_moments_μB": {"Mn": [2.86, -2.86], "Fe": [2.32, -2.32]}, "list_of_orders": [{"order": "the ground state's order (spins opposed in none of the Fe–Mn pairs at 2.60 Å and all at 3.65 Å)", "energy_meV_per_magnetic_atom": -137}, {"order": "parallel spins", "energy_meV_per_magnetic_atom": 0}, {"order": "spins opposed in half of the Fe–Mn pairs at 2.60 Å and all at 3.65 Å", "energy_meV_per_magnetic_atom": 54}, {"order": "spins opposed in all of the Fe–Mn pairs at 2.60 Å and none at 3.65 Å", "energy_meV_per_magnetic_atom": 74}, {"order": "Fe opposed to Mn (spins opposed in all of the Fe–Mn pairs at 2.60 Å and all at 3.65 Å) (1.2 μB on Fe)", "energy_meV_per_magnetic_atom": 366}]}, "ground_state": {"method": "r²SCAN", "program": "dft", "energy_above_hull_meV_per_atom": 52}, "notes_on_the_results": {"notes": ["By their coarse meshes of k-points, the list's energies can be several meV off.", "The crystal's relaxation began in space group F-43m with 4 atoms in the primitive cell, and didn't keep that symmetry.", "Spins are parallel out to 2.60 Å, and opposed in all of the Fe–Mn pairs at 3.65 Å and in none of the Fe–Fe pairs at 3.68 Å. The spins form alternating (001) layers, 3.7 Å apart. In the usual cubic axes of the undistorted crystal, they are (100) layers.", "This is the lowest state found from 28 collinear starts. The list's distances and energies, per Mn or Fe atom, are from rougher runs with fewer k-points, on one structure close to the final one. With the two compared states relaxed and with the full k-points, this state lies 154 meV per Mn or Fe atom below the state whose large Mn and Fe spins are parallel. The list leaves out further states, from +85 up.", "A start with parallel spins that is relaxed from this order's structure ends 129 meV per Mn or Fe atom above it. So the larger difference holds a change of structure, and isn't only a coupling of the spins."]}}